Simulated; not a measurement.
{"formula": "SrAg6Au6", "space_group": "Immm", "property": "Mössbauer parameters", "of": {"nucleus": "197Au"}, "method": {"name": "r²SCAN", "program": "dft", "known_error": "Those of linear gold(I) were 11 to 38% too small, and those of square-planar gold(III) up to 1.9 mm/s off, most of all where the measured one is near zero."}, "notes": ["Spin–orbit coupling is left out, which can move the gradients at and beside Au. In our tests it moved some heavy elements' by next to nothing, and Bi's in Bi₂Se₃ by over half."], "values": {"sites": {"Au1": {"isomer_shift_mm_per_s": null, "quadrupole_splitting_mm_per_s": -2.79, "Vzz_1e21_V_per_m2": -26.1, "asymmetry": 0.22, "Vzz_axis": "along b"}, "Au2": {"isomer_shift_mm_per_s": null, "quadrupole_splitting_mm_per_s": -2.51, "Vzz_1e21_V_per_m2": -22.5, "asymmetry": 0.56, "Vzz_axis": "at 27° to its shortest bond (to Au)"}}}, "structure": {"cell": {"a": 5.512, "b": 9.554, "c": 9.58}, "sites": [["Sr", "2a", 0, 0, 0], ["Ag", "4g", 0, 0.3549, 0], ["Ag", "4h", 0, 0.2782, 0.5], ["Ag", "4i", 0, 0, 0.3553], ["Au", "4j", 0.5, 0, 0.2163], ["Au", "8k", 0.25, 0.25, 0.25]], "relaxed_in": "r²SCAN", "starting_structure": "a calculated one from the Alexandria database"}, "ground_state": {"method": "r²SCAN", "program": "dft", "energy_above_hull_meV_per_atom": 31, "magnetic_order": "none"}, "notes_on_the_results": {"notes": ["The parameters are for atoms at rest. Velocities are for the γ ray of 77.3 keV. The splitting has the sign of eQVzz, for the ground level's tabulated quadrupole moment Q of +547 mb (Stone, IAEA, INDC(NDS)-0833, 2021). A site's number counts its element's sites in the structure's order.", "At Au1 the isomer shift comes out as +1.82 mm/s.", "At Au2 the isomer shift comes out as +1.48 mm/s.", "By Löwdin's projections in the DFT code, Au1's d orbitals hold 9.76 electrons, and dxy + dx²−y² − (dxz + dyz)/2 − dz² is +0.04, with z along the axis of Vzz; Au2's d orbitals hold 9.75 electrons, and dxy + dx²−y² − (dxz + dyz)/2 − dz² is +0.04, with z along the axis of Vzz. These counts move charge from anions to cations, so they compare only between sites with like neighbours, and to about 0.03 electron. A positive imbalance makes Vzz more positive, but uneven p orbitals, which aren't counted, often outweigh it.", "The isomer shift is against a source in Pt, from the density at the nucleus by a straight line that is fitted to the measured shifts of 12 sites. It misses those by nearly a fifth of their range, so the shift isn't given as a value."]}, "run_times": {"this_property": ["r²SCAN single point with electric field gradients (13 atoms, 768 k-points): 1.9 min on 4 vCPUs (Intel Xeon).", "r²SCAN single point with electric field gradients on a coarser k-mesh as a check (13 atoms, 360 k-points): 1.8 min on 4 vCPUs (Intel Xeon).", "r²SCAN single point (13 atoms, 360 k-points): 18 s on 16 vCPUs (AMD EPYC).", "Together these used 19 vCPU-minutes."]}}